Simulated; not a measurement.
{"formula": "Co2TiSn", "space_group": "Fm-3m", "property": "relaxed structure and ground state", "method": {"name": "optB86b-vdW", "program": "VASP 6.6.1", "in_general": "The crystal is relaxed with density functional theory in VASP, a plane-wave PAW code, using optB86b-vdW, a nonlocal van der Waals functional, with spin. DFT starts from a learned potential's guess (PET-MAD or PET-OMat) where that lies near the starting structure, and from the starting structure too where the guess goes far. A few collinear magnetic orders are tried wherever a moment survives, and the relaxation keeps the starting symmetry unless such an order lowers it. All this is at 0 K, for perfectly ordered crystals, without zero-point energy, spin–orbit coupling or a Hubbard U. VASP gives the energies, forces and stresses, and our own optimiser moves the atoms and the cell, with the stress corrected for the finite cutoff.", "caveats": ["This functional's exchange is a GGA's, which makes a magnetic insulator's gap far too narrow, or closes it. In our test rev-vdW-DF2 gave NiCl₂ 1.0 eV, where HSE06 gave 4.2."]}, "notes": ["This functional's exchange is a GGA's, which makes a magnetic insulator's gap far too narrow, or closes it. In our test rev-vdW-DF2 gave NiCl₂ 1.0 eV, where HSE06 gave 4.2."], "values": {"volume_Å3_per_atom": 13.79, "density_g_per_cm3": 8.56, "formation_energy_eV_per_atom": -0.387, "band_gap_eV": 0.0, "magnetic_order": "ferromagnetic", "net_spin_moment_μB_per_formula_unit": 2.0, "largest_atomic_spin_moment_μB": 1.04}, "structure": {"cell": {"a": 6.042}, "sites": [["Co", "8c", 0.25, 0.25, 0.25], ["Ti", "4a", 0, 0, 0], ["Sn", "4b", 0.5, 0.5, 0.5]], "relaxed_in": "optB86b-vdW", "starting_structure": "a measured one from the Crystallography Open Database", "before_relaxation": {"space_group": "Fm-3m", "cell": {"a": 6.076}, "sites": [["Co", "8c", 0.25, 0.25, 0.25], ["Ti", "4a", 0, 0, 0], ["Sn", "4b", 0.5, 0.5, 0.5]]}}, "measured": ["Measured at an unlisted temperature: a = 6.076 Å (Journal of Magnetism and Magnetic Materials 30, 374, 1983; COD 1525529). The relaxed volume is 1.7% smaller."], "notes_on_the_results": {"notes": ["Relaxed Co₂TiSn: space group Fm-3m, 4 atoms in the primitive cell, 13.79 Å³ per atom, 8.56 g/cm³", "Neighbours: Co has 4 Ti at 2.62 Å, 4 Sn at 2.62 Å and 6 Co at 3.02 Å. Ti has 8 Co at 2.62 Å and 6 Sn at 3.02 Å. Sn has 8 Co at 2.62 Å and 6 Ti at 3.02 Å.", "Formation energy: −0.387 eV per atom, from ferromagnetic hcp Co (space group P6_3/mmc), ω-Ti (space group P6/mmm; optB86b-vdW puts this form 11 meV per atom lower than hcp Ti) and white Sn (space group I4_1/amd; optB86b-vdW puts this form 23 meV per atom lower than grey Sn).", "Magnetism: ferromagnetic, with a net moment of 2.00 μB per formula unit (μ₀M = 0.422 T). The moments within atomic spheres, whose radii are about 0.4 of each atom's shortest bond and so grow with it, are Co 1.04 μB.", "This is the lowest state found from eight collinear starts. On the structure relaxed from parallel spins, rougher runs with fewer k-points give the states these energies in meV per Co, by the share of Co–Co pairs that are opposed: parallel, 0; 1/6 at 3.02 Å, +35; half at 3.02 Å (0.7 μB on Co), +57; 1/3 at 3.02 Å (0.8 μB on Co), +65. With each relaxed and with the full k-points, the best other state of short period lies 50 meV per Co higher. An order that turns over less often, as with two layers up and two down, or unevenly, as with one spin in four, lies closer to parallel spins, at +30 meV per Co with the full k-points, but isn't counted as the best other state. The list leaves out further states, from +75 up.", "Band gap (optB86b-vdW): none, so it is a metal. Its electrons could fill whole bands, but these overlap the next by at least 0.74 eV. The density of states at the Fermi level, averaged over about 0.1 eV, is 0.27 per eV per atom. Its spin polarisation is 96%, in favour of the majority spin. It is a half-metal: the minority spin has a gap of 0.38 eV, with the Fermi level 0.24 eV above the gap's lower edge."]}, "run_times": {"this_calculation": ["VASP, optB86b-vdW single point, 10 runs: from 26 s (4 atoms, 5×5×5 k-mesh, spin-polarised, light settings) to 3.4 min (8 atoms, 392 k-points, spin-polarised) on 16 vCPUs, summing to 15 min.", "VASP, optB86b-vdW single point, 2 runs (16 atoms, spin-polarised): 6.5 min (128 k-points, light settings) and 8.5 min (196 k-points) on 32 vCPUs (AMD EPYC).", "The learned potential PET-OMat, finite-difference Hessian to precondition DFT's relaxation, 5 runs: from 9 s (4 atoms) to 11 s (8 atoms) on 4 vCPUs (AMD EPYC), summing to 50 s.", "VASP, optB86b-vdW relaxation, 4 runs (spin-polarised): from 3.0 min (4 atoms, 7×7×7 k-mesh, 3 steps) to 13 min (8 atoms, 392 k-points, 4 steps) on 16 vCPUs (AMD EPYC), summing to 32 min.", "VASP, optB86b-vdW relaxation (16 atoms, 100 k-points, spin-polarised, 5 steps): 21 min on 32 vCPUs (AMD EPYC).", "VASP, optB86b-vdW single point with band energies (4 atoms, 2,000 k-points, bands at 77 k-points, spin-polarised): 2.3 min on 16 vCPUs (AMD EPYC).", "Together these used 32 vCPU-hours."]}}